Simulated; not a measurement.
{"formula": "ZrTi3C2Se2", "space_group": "P3m1", "property": "relaxed structure and formation energy", "method": {"name": "r²SCAN", "program": "dft", "known_error": "On compounds other than oxides and halides in our tests, it missed measured formation enthalpies by 0.06 eV per atom and volumes by 1.6% on average. Its competing phases and elements may have used any of our builds. Put on one zero, their energies agreed within 0.13 meV per atom in nine of ten, but about one magnetic run in fifty ended in another state."}, "notes": ["A learned potential took the relaxation's first steps, and DFT finished it. No distortion of lower symmetry was looked for, except any that an order of spins or orbitals brings, so the crystal may be unstable against one.", "The hull is built from a list of measured and predicted phases of these elements, in the same method. Most of those were relaxed by a learned potential and then loosely by DFT, which in a few left the potential's cell as it was.", "In our tests the cohesive energies of 22 transition metals missed by 0.4 eV per atom on average, and a compound carries its elements' errors in proportion.", "The states at the Fermi level are averaged over about 0.1 eV.", "A label such as Ti1 counts that element's sites, in the structure's order.", "Our list of phases has no other structure of this formula, so none was compared."], "structure": {"cell": {"a": 3.324, "c": 11.865}, "sites": [["Zr", "1a", 0, 0, 0], ["Ti", "1a", 0, 0, 0.3196], ["Ti", "1b", "1/3", "2/3", 0.4998], ["Ti", "1b", "1/3", "2/3", 0.8043], ["C", "1c", "2/3", "1/3", 0.4097], ["C", "1c", "2/3", "1/3", 0.8931], ["Se", "1a", 0, 0, 0.6523], ["Se", "1b", "1/3", "2/3", 0.1679]], "relaxed_in": "r²SCAN", "before_relaxation": {"source": "a calculated one from the Open Quantum Materials Database", "space_group": "P3m1", "cell": {"a": 3.324, "c": 11.914}, "sites": [["Zr", "1a", 0, 0, 0], ["Ti", "1a", 0, 0, 0.3202], ["Ti", "1b", "1/3", "2/3", 0.4997], ["Ti", "1b", "1/3", "2/3", 0.8039], ["C", "1c", "2/3", "1/3", 0.4099], ["C", "1c", "2/3", "1/3", 0.8926], ["Se", "1a", 0, 0, 0.6518], ["Se", "1b", "1/3", "2/3", 0.1686]]}}, "values": {"formation_energy_eV_per_atom": -1.24, "energy_above_hull_meV_per_atom": 22, "cohesive_energy_eV_per_atom": 6.24, "band_gap_eV": 0.0, "states_at_fermi_level_per_eV_per_atom": 0.23, "unenhanced_sommerfeld_coefficient_mJ_per_K2_per_mol_of_atoms": 0.54, "density_g_per_cm3": 6.09, "volume_Å3_per_atom": 14.2, "magnetic_order": "none", "dimensions_of_bonding": 3, "is_polar": true, "nearest_neighbours_Å": {"Ti–C": 2.19, "Zr–C": 2.3, "Ti–Se": 2.63}, "neighbours": {"Zr": "3 C at 2.30 Å, 3 Se at 2.77 Å, 3 Ti at 3.01 Å and 6 Zr at 3.32 Å [ZrC₃Se₃ octahedron, angles 74 to 96°]", "Ti1 and Ti2": "3 C at 2.20 Å, 3 Se at 2.63 to 2.64 Å and 9 Ti (3 at 2.87 and 6 at 3.32 Å) [TiC₃Se₃ octahedron, angles 78 to 98°]", "Ti3": "3 C at 2.19 Å, 3 Se at 2.63 Å, 3 Zr at 3.01 Å and 6 Ti at 3.32 Å [TiC₃Se₃ octahedron, angles 78 to 99°]", "C1": "6 Ti at 2.20 Å", "C2": "3 Ti at 2.19 Å and 3 Zr at 2.30 Å", "Se1": "6 Ti (3 at 2.63 and 3 at 2.64 Å)", "Se2": "3 Ti at 2.63 Å and 3 Zr at 2.77 Å"}, "lowest_mixture_of_other_formulas": [{"formula": "Ti2CSe", "space_group": "P6_3/mmc", "share_of_atoms": 0.75, "formation_energy_eV_per_atom": -1.22, "structure_is_by_analogy": true}, {"formula": "Zr2CSe", "space_group": "P6_3/mmc", "share_of_atoms": 0.25, "formation_energy_eV_per_atom": -1.39, "structure_is_by_analogy": true}], "energy_above_that_mixture_meV_per_atom": 22}, "notes_on_the_results": {"notes": ["Through its 3 C and 3 Se, Zr shares a face with 1 Ti, edges with 6 Zr and 3 Ti, and corners with 9 Ti. Through its 3 C and 3 Se, Ti1 shares a face with 1 Zr, edges with 9 Ti, and corners with 6 Zr and 3 Ti (Ti–C–Ti 180°). Through its 3 C and 3 Se, Ti2 shares a face with 1 Ti, edges with 9 Ti, and corners with 9 Ti (Ti–C/Se–Ti 137 to 180°). Through its 3 C and 3 Se, Ti3 shares a face with 1 Ti, edges with 3 Zr and 6 Ti, and corners with 3 Zr and 6 Ti (Ti–Se–Ti 137°).", "The formation energy is relative to ω-Zr (lower in r²SCAN than its usual form), ω-Ti (lower in r²SCAN than its usual form), graphite and trigonal Se.", "No lower state came from starting with parallel spins.", "Its electrons could fill whole bands, but these overlap the next by at least 0.71 eV."]}, "run_times": {"relaxation_and_ground_state": ["The learned potential PET-MAD, first guess at the structure, which DFT may not use (8 atoms): 11 s on 4 vCPUs (Intel Xeon).", "r²SCAN single point, 5 runs (8 atoms): from 10 s (324 k-points, light settings) to 25 s (324 k-points, spin-polarised, light settings) on 4 vCPUs, summing to 75 s.", "r²SCAN relaxation (8 atoms, 450 k-points, 6 steps): 5 s on 16 vCPUs (AMD EPYC).", "r²SCAN single point with band energies (8 atoms, 576 k-points, bands at 230 k-points): 6 s on 16 vCPUs (AMD EPYC).", "Together these used 8.7 vCPU-minutes."]}}